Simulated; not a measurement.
{"formula": "KPdPS4", "space_group": "P4_2/mnm", "property": "lattice thermal conductivity", "of": {"temperature_K": 300}, "method": {"name": "the phonons' Boltzmann equation with three-phonon, four-phonon and isotope scattering, and wave-like tunnelling between branches, on forces from r²SCAN+rVV10", "program": "The DFT code, phono3py 4.13 and FourPhonon 1.3, with our own scripts for the force constants", "known_error": "In our test of r²SCAN near 300 K on 7 crystals with such strongly damped phonons, it was typically a factor of 1.4 from the measured value, and mostly too low."}, "notes": ["The crystal is taken as perfectly ordered, and any mixing of its elements on one kind of site, as in a solid solution, would usually lower the conductivity, and greatly if their masses differ widely.", "The conductivity is a mean over directions, for the perfect lattice as it is at 0 K, whether or not that survives to this temperature.", "The force constants were fitted to the forces in 50 randomly displaced supercells, with Born charges found by perturbation theory with r²SCAN.", "The strongest bonds set the cubic forces' share, which says little of a loosely held atom.", "The carriers' medians are weighted by the heat that each mode carries, and that of the free path needn't be the product of the other two. These medians follow whichever modes still carry the heat, so more scattering can raise them.", "The carriers' speed along a direction is only its part that way, and the figures that name no direction are of the mean.", "Branches are counted from the lowest at each wavevector.", "The phonons' mesh has 245 wavevectors, and a listed mode's share of the heat is that of all its equivalent wavevectors together. The modes nearest Γ also stand for the longer waves that the mesh misses, so their shares, and those of the lowest frequencies, depend on the mesh. The four-phonon rates are sampled at random, so the lifetime and share of a mode that is scattered mostly that way can be far off.", "Tunnelling between branches is in the conductivity, and is left out of the shares of the heat and of the medians.", "An element's sites are numbered in the order in which the structure lists them.", "Wavevectors q are in the reciprocal axes of the conventional cell.", "The remaining notes are on the crystal's structure and ground state.", "A real form can lie above another if it is made at high pressure or temperature. DFT can also misrank two forms, as r²SCAN puts rutile above anatase, and hcp Co above bcc.", "The gap in r²SCAN+rVV10 is typically 20 to 30% too narrow, by our tests."], "caution": "Some of these results are doubtful; see the notes after them.", "structure": {"cell": {"a": 8.573, "c": 10.378}, "sites": [["K", "4d", 0, 0.5, 0.25], ["Pd", "2a", 0, 0, 0], ["Pd", "2b", 0, 0, 0.5], ["P", "4f", 0.2492, 0.2492, 0], ["S", "8i", 0.2288, 0.4873, 0], ["S", "8j", 0.1426, 0.1426, 0.1524]], "relaxed_in": "r²SCAN+rVV10", "starting_structure": "a calculated one from the Materials Project"}, "values": {"conductivity_W_per_m_K": 1.1, "conductivity_by_axis_W_per_m_K": {"a": 1.5, "b": 1.5, "c": 0.37}, "isotopically_pure_conductivity_W_per_m_K": 1.2, "conductivity_in_100_nm_grains_W_per_m_K": 1.1, "conductivity_by_axis_within_one_100_nm_grain_W_per_m_K": {"a": 1.4, "b": 1.4, "c": 0.31}, "frequency_below_which_heat_is_carried_in_100_nm_grains_cm-1": {"50%": 80, "90%": 237}, "percent_of_heat_by_the_lowest_three_branches_in_100_nm_grains": 19, "lattice_thermal_diffusivity_mm2_per_s": 0.86, "isochoric_heat_capacity_MJ_per_m3_K": 1.32, "heat_carriers": {"median_free_path_nm": 6.0, "median_speed_km_per_s": 2.8, "median_lifetime_ps": 1.8, "percent_of_heat_capacity_that_carries_half_the_heat": 3.1}, "heat_carriers_along_the_best_direction": {"median_speed_km_per_s": 2.4, "median_lifetime_ps": 1.7, "percent_of_heat_capacity_that_carries_half_the_heat": 2.4}, "heat_carriers_along_the_worst_direction": {"median_speed_km_per_s": 1.1, "median_lifetime_ps": 9.5, "percent_of_heat_capacity_that_carries_half_the_heat": 0.18}, "frequency_below_which_heat_is_carried_cm-1": {"50%": 78, "90%": 236}, "percent_of_heat_by_frequency_cm-1": {"0 to 50": 34, "50 to 100": 23, "100 to 150": 14, "150 to 200": 0, "200 to 250": 24, "250 to 300": 4, "over 300": 2}, "percent_of_heat_by_branch": {"1": 8, "2": 6, "3": 9, "4": 3, "5": 5, "6": 1, "7 to 84": 68}, "modes_that_carry_the_most_heat": [{"branch": 3, "at": "q = (0, 0, 1/5)", "equivalent_wavevectors": 2, "frequency_cm-1": 18, "speed_km_per_s": 2.7, "lifetime_ps": 29, "percent_of_heat": 2.4}, {"branch": 3, "at": "q = (2/7, 1/7, 2/5)", "equivalent_wavevectors": 16, "frequency_cm-1": 33, "speed_km_per_s": 3.5, "lifetime_ps": 3.5, "percent_of_heat": 2.0}, {"branch": 9, "at": "q = (3/7, 1/7, 1/5)", "equivalent_wavevectors": 16, "frequency_cm-1": 57, "speed_km_per_s": 4.9, "lifetime_ps": 1.6, "percent_of_heat": 1.9}, {"branch": 10, "at": "q = (3/7, 2/7, 1/5)", "equivalent_wavevectors": 16, "frequency_cm-1": 58, "speed_km_per_s": 4.9, "lifetime_ps": 1.5, "percent_of_heat": 1.8}, {"branch": 9, "at": "q = (3/7, 1/7, 2/5)", "equivalent_wavevectors": 16, "frequency_cm-1": 57, "speed_km_per_s": 4.4, "lifetime_ps": 1.7, "percent_of_heat": 1.6}, {"branch": 46, "at": "q = (3/7, 2/7, 1/5)", "equivalent_wavevectors": 16, "frequency_cm-1": 222, "speed_km_per_s": 3.9, "lifetime_ps": 2.2, "percent_of_heat": 1.5}, {"branch": 3, "at": "q = (1/7, 0, 1/5)", "equivalent_wavevectors": 8, "frequency_cm-1": 22, "speed_km_per_s": 2.1, "lifetime_ps": 9.7, "percent_of_heat": 1.5}, {"branch": 46, "at": "q = (3/7, 2/7, 2/5)", "equivalent_wavevectors": 16, "frequency_cm-1": 222, "speed_km_per_s": 3.8, "lifetime_ps": 2.2, "percent_of_heat": 1.4}], "heat_capacity_weighted_anharmonic_linewidth_percent_of_frequency": 5.9, "cubic_forces_at_classical_thermal_displacements_percent_of_harmonic": 17, "four_phonon_percent_of_heat_carrying_phonons_scattering": 18, "tunnelling_percent_of_conductivity": 28}, "ground_state": {"method": "r²SCAN+rVV10", "program": "dft", "energy_above_hull_meV_per_atom": 8, "magnetic_order": "none"}, "notes_on_the_results": {"notes": ["The conductivity would be 19% higher without four-phonon scattering, and 1% lower in the relaxation-time approximation.", "Our own correction for the longest sound waves, which phono3py's mesh samples poorly, gives 4% of the conductivity.", "The grains' walls are taken to scatter every phonon. The conductivity in grains includes 0.31 W/(m K) of tunnelling, which was calculated again with the walls' scattering added to the modes' widths. The values by axis within one grain include tunnelling.", "Tunnelling isn't calculated again for the mean values without four-phonon scattering and with one isotope of each element, but is held at 0.32 W/(m K).", "By the fitted force constants, the lowest optical mode at Γ is 30 cm⁻¹, moving the atoms mostly perpendicular to c, with 45% of its kinetic energy on S (24% on S1 and 21% on S2), 41% on Pd (21% on Pd2 and 20% on Pd1) and 12% on P; and the lowest mode of the waves that double the cell, at Z, is 17 cm⁻¹, moving the atoms mostly perpendicular to c, with 40% of its kinetic energy on S (21% on S1 and 20% on S2), 33% on Pd (17% on Pd1 and 16% on Pd2) and 17% on K. Under 40 cm⁻¹ the fit can be off by tens of cm⁻¹, and can hide a weak instability. A mode can be low because its atoms are heavy, so these shares needn't show which atom is held most loosely.", "At 300 K its phonons are strongly damped. Heat then also shifts their frequencies, which is left out, and can change the value by a third or more.", "A separate calculation of its harmonic spectrum, by frozen waves, found no imaginary mode at its own wavevectors.", "The remaining notes are on the crystal's structure and ground state.", "The crystal lies 8 meV per atom above another structure of this formula, one from OQMD in space group I4/mcm."]}, "run_times": {"this_property": ["Drawing of randomly displaced supercells: 2 s on 4 vCPUs (AMD EPYC).", "r²SCAN+rVV10 single point, 54 runs: from 14 s (84 atoms, 4 k-points) to 90 s (140 atoms, 2×2×2 k-mesh) on 16 vCPUs, summing to 25 min.", "r²SCAN DFPT permittivity and Born charges with their ground state (28 atoms, 36 k-points, further k-points of its own for the field's response): 46 s on 16 vCPUs (AMD EPYC).", "phono3py and FourPhonon, phonon Boltzmann transport with three-phonon scattering and randomly sampled four-phonon processes, after a fit of force constants to given forces (28 atoms, 245 three-phonon q-points): 4.2 min on 16 vCPUs (AMD EPYC).", "Together these used 8.0 vCPU-hours."]}}